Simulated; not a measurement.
{"formula": "GdTa3O9", "space_group": "Pnma", "property": "Bader charges", "method": {"name": "r²SCAN, with Bader's analysis of the density", "program": "our DFT code", "known_error": "In our tests on over 100 crystals, our DFT code's and VASP's mean charges of an element differed by 0.01 e in the median, and by about 0.3 e at most, in perchlorates, where our DFT code's match a calculation with all the electrons."}, "notes": ["Sites are numbered by element in the order of the structure's list, and are given only where an element's atoms differ by 0.05 e or more.", "A Bader charge is not an oxidation state: in a salt it's usually smaller, and in an alloy it also counts how the atoms share the space.", "Our own script averages the atoms' charges, and gives any maximum of the density on a bond between two like atoms of a non-metal or metalloid to those atoms.", "The values leave out spin–orbit coupling.", "The remaining notes are on the crystal's structure and ground state.", "In a wide-gap oxide of Ti, V, Nb, Ta, Mo or W, the gap in r²SCAN is typically 0 to 15% below the measured edge of absorption, by our tests.", "r²SCAN can choose the wrong magnetic order, or give one to a crystal that really has none."], "caution": "The crystal's structure or ground state is in some doubt; see the notes after the results.", "values": {"mean_charges_e": {"Gd": 2.25, "Ta": 3.05, "O": -1.27}, "charges_of_unlike_sites_e": {"O1": -1.27, "O2": -1.23, "O3": -1.28, "O4": -1.26, "O5": -1.25, "O6": -1.3}, "mean_basin_volumes_Å3": {"Gd": 14.2, "Ta": 8.9, "O": 12.5}}, "structure": {"cell": {"a": 6.453, "b": 7.604, "c": 12.496}, "sites": [["Gd", "4c", 0.0561, 0.25, 0.4686], ["Ta", "4a", 0, 0, 0], ["Ta", "8d", 0.204, 0.0024, 0.7133], ["O", "4c", 0.1649, 0.25, 0.6714], ["O", "4c", 0.2997, 0.25, 0.1947], ["O", "4c", 0.4296, 0.25, 0.4735], ["O", "8d", 0.015, 0.0432, 0.8429], ["O", "8d", 0.1047, 0.0333, 0.332], ["O", "8d", 0.207, 0.5298, 0.5376]], "relaxed_in": "r²SCAN", "starting_structure": "a calculated one from the Alexandria database"}, "ground_state": {"method": "r²SCAN", "program": "our DFT code", "energy_above_hull_meV_per_atom": 10, "magnetic_order": "antiferromagnetic", "kind_of_order_is_decided_in_this_method": false}, "notes_on_the_results": {"notes": ["The remaining notes are on the crystal's structure and ground state.", "The crystal lies 10 meV per atom above another structure of this formula, one from the Materials Project in space group P2_1/m.", "The magnetic order is undecided, since the lowest states are too close to rank with confidence."]}, "run_times": {"this_property": ["Our DFT code, r²SCAN single point with Bader charges (52 atoms, 72 k-points, spin-polarised): 3.2 min on 16 vCPUs (AMD EPYC)."]}}